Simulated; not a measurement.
{"formula": "TlBO2", "space_group": "P4_1", "property": "relaxed structure and formation energy", "method": {"name": "r²SCAN", "program": "our DFT code", "known_error": "On oxides and halides in our tests, it missed measured formation enthalpies by 0.07 eV per atom and volumes by 1% on average. Its competing phases and elements may have used one too. Put on one zero, their energies agreed within 0.13 meV per atom in nine of ten, but about one magnetic run in fifty ended in another state."}, "notes": ["The values with spin–orbit coupling rest on a further run, with no atom moved. All the others leave it out. In our tests on six compounds, our DFT code and VASP differed by 0.01 eV per atom on average in the coupling's effect on the formation energy.", "The hull is built from a list of measured and predicted phases of these elements, in the same method. Most of those were relaxed by a learned potential and then loosely by DFT, which in a few left the potential's cell as it was.", "Without spin–orbit coupling, which lowers free atoms of Tl, Pb, Bi and Po, the cohesive energy is too high.", "A label such as Tl1 counts that element's sites, in the structure's order.", "The formation energy is relative to hcp Tl, α-rhombohedral B and O₂ molecules.", "Our list of phases has no other structure of this formula, so none was compared.", "The gap in r²SCAN is typically 20 to 30% too narrow, by our tests.", "With spin–orbit coupling a gap in r²SCAN is usually too narrow, so it needn't be nearer the real one than the gap without."], "values": {"formation_energy_eV_per_atom": -1.969, "energy_above_hull_meV_per_atom": 0, "cohesive_energy_eV_per_atom": 5.46, "band_gap_eV": 3.18, "gap_is_direct": true, "least_direct_gap_eV": 3.18, "density_g_per_cm3": 6.35, "volume_Å3_per_atom": 16.15, "magnetic_order": "none", "formation_energy_with_spin_orbit_eV_per_atom": -1.929, "band_gap_with_spin_orbit_eV": 3.05, "least_direct_gap_with_spin_orbit_eV": 3.05, "dimensions_of_bonding": 3, "is_polar": true, "nearest_neighbours_Å": {"B–O": 1.34, "Tl–O": 2.44}, "neighbours": {"Tl1": "3 O (1 at 2.44, 1 at 2.56 and 1 at 2.67 Å) [TlO₃, with angles of 55, 89 and 109°]", "Tl2": "4 O at 2.51 to 2.85 Å [TlO₄, all to one side, with angles of 53 to 150°; 1 more O at 3.03 Å]", "B1": "3 O (1 at 1.34, 1 at 1.38 and 1 at 1.39 Å)", "B2": "4 O (2 at 1.45 and 2 at 1.49 Å)", "O1": "1 B at 1.34 Å and 3 Tl (1 at 2.44, 1 at 2.72 and 1 at 2.85 Å)", "O2 and O3": "2 B at 1.38 to 1.49 Å (122 to 125° apart) and 1 Tl at 2.56 to 2.67 Å", "O4": "2 B at 1.45 Å (126° apart) and 2 Tl at 2.51 and 2.80 Å"}, "shortest_distances_of_other_pairs_Å": {"Tl–B": 2.92, "Tl–Tl": 3.63}, "lowest_mixture_of_other_formulas": [{"formula": "Tl2B4O7", "space_group": "P-1", "share_of_atoms": 0.65, "formation_energy_eV_per_atom": -2.235, "structure_is_from": "the Materials Project"}, {"formula": "Tl3BO3", "space_group": "P6_3/m", "share_of_atoms": 0.35, "formation_energy_eV_per_atom": -1.454, "structure_is_from": "the Materials Project"}], "energy_above_that_mixture_meV_per_atom": -7}, "measured": ["Measured at an unlisted temperature: a = 7.380 Å and c = 9.350 Å (Revue de Chimie Minerale 15, 223, 1978; COD 1511272). The relaxed volume is 1.5% larger. In the measured cell, the relaxed fractional coordinates put every atom within 0.09 Å of its measured place.", "Measured: volume 15.91 Å³/atom (diffraction)."], "structure": {"cell": {"a": 7.423, "c": 9.381}, "sites": [["Tl", "4a", 0.0253, 0.2624, 0], ["Tl", "4a", 0.2664, 0.732, 0.1598], ["B", "4a", 0.1376, 0.5386, 0.7349], ["B", "4a", 0.406, 0.4532, 0.8847], ["O", "4a", 0.0411, 0.4504, 0.2134], ["O", "4a", 0.212, 0.499, 0.8666], ["O", "4a", 0.2545, 0.5736, 0.622], ["O", "4a", 0.4614, 0.5149, 0.025]], "relaxed_in": "r²SCAN", "before_relaxation": {"source": "a measured one from the Crystallography Open Database", "space_group": "P4_1", "cell": {"a": 7.38, "c": 9.35}, "sites": [["Tl", "4a", 0.0225, 0.2611, 0], ["Tl", "4a", 0.2618, 0.7366, 0.1575], ["B", "4a", 0.135, 0.545, 0.7325], ["B", "4a", 0.402, 0.461, 0.8935], ["O", "4a", 0.042, 0.454, 0.2165], ["O", "4a", 0.213, 0.499, 0.8655], ["O", "4a", 0.257, 0.574, 0.6285], ["O", "4a", 0.46, 0.515, 0.0305]]}}, "notes_on_the_results": {"notes": ["DFT reaches this structure both by itself and after a learned potential has taken the relaxation's first steps. No distortion of lower symmetry was looked for, except any that an order of spins or orbitals brings, so the crystal may be unstable against one.", "Through its 3 O, Tl1 shares an edge with 1 B, and corners with 2 Tl (Tl–O–Tl 107 to 108°) and 3 B. Through its 4 O, Tl2 shares edges with 2 Tl and 1 B, and corners with 2 Tl (Tl–O–Tl 107 to 108°) and 4 B. Through its 3 O, B1 shares an edge with 1 Tl, and corners with 3 Tl and 2 B (B–O–B 122 to 125°). Through its 4 O, B2 shares an edge with 1 Tl, and corners with 4 Tl and 4 B (B–O–B 122 to 126°).", "The relaxed crystal is itself among the listed phases, one from the Materials Project, and the Materials Project or the COD lists a sample in its space group.", "No moments survive from a start with parallel spins.", "The band gap is direct, at M."]}, "run_times": {"relaxation_and_ground_state": ["The learned potential PET-MAD, first guess at the structure, which DFT may not use (32 atoms): 20 s on 4 vCPUs (AMD EPYC).", "Our DFT code, r²SCAN single point, 2 runs (32 atoms, 3×3×3 k-mesh, spin-polarised): 12 to 20 s each on 16 vCPUs (AMD EPYC).", "Our DFT code, r²SCAN single point (32 atoms, 3×3×3 k-mesh): 19 s on 4 vCPUs (AMD EPYC).", "Our DFT code, r²SCAN relaxation, 3 runs (32 atoms): from 15 s (3×3×3 k-mesh, 7 steps) to 30 s (3×3×3 k-mesh, 10 steps) on 16 vCPUs (AMD EPYC), summing to 62 s.", "Our DFT code, r²SCAN single point with band energies, 2 runs (32 atoms, 3×3×3 k-mesh): 14 s (bands at 12 k-points) and 19 s (bands at 32 k-points) on 16 vCPUs (AMD EPYC).", "Our DFT code, r²SCAN single point with band energies (32 atoms, 3×3×3 k-mesh, bands at 6 k-points): 26 s on 4 vCPUs (AMD EPYC).", "Our DFT code, r²SCAN+SOC single point with band energies, 2 runs (32 atoms, 3×3×3 k-mesh): 27 s (with a search for the band edges over many further k-points) and 35 s (bands at 11 k-points) on 16 vCPUs (AMD EPYC).", "Together these used 55 vCPU-minutes."]}}